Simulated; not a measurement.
{"material": "amorphous SiO₂/largely crystalline HfO₂ with an oxide layer of 75% Y and 25% Ti", "family": "dipole layers between amorphous silica and largely crystalline hafnia", "design": {"dopant": "Ti", "codopant": "Y", "share": 75}, "added_cations_1e14_per_cm2": {"Ti": 1.81, "Y": 5.44}, "method": "Learned potentials made this structure. NEP89 quenched the two films, and PET-MAD relaxed them, and then, with every mass set to 25 u, melted the middle of the stack at 5000 K, held it at 3200 K for 4.5 ps, cooled it to 1400 K in 9 ps and then to 100 K, and relaxed it. r²SCAN at 500 eV (PAW, Γ point, dipole correction) then relaxed it for up to 12 steps, towards 0.12 eV/Å. Atoms tagged 0 stayed where the potentials put them, and those tagged 2 moved as one body. The undoped stacks' and crystalline oxides' values were calculated beforehand in the DFT code, with the same PAW files. A threshold shift is the vacuum step of a blank, which is the same stack with a layer of HfO₂, less this stack's.", "check_against_measurements": "This method missed its check: for six elements, differences between mean shifts were 0.32 V off, where 0.25 was allowed and predicting no change gives 0.44. That supports a large change's direction, and not its size. The other quantities are unchecked. Measured with Ti alone, in other stacks: about +0.25 V for 1 nm of its oxide (Maeng et al., Applied Physics Letters 96, 082905, 2010). Measured with Y alone, in other stacks: −0.14 V for 0.1 nm of its oxide, and −0.22 V for 0.7 nm (Zheng et al., IEEE Transactions on Electron Devices, 2022).", "limits": "There is no silicon channel, gate metal or fixed charge, and the layer was put at the interface by hand. The potentials have no explicit long-range electrostatics. PET-MAD's energies favour large dipoles more than r²SCAN's do, so it probably exaggerates differences between layers. The slab's free faces can set its gap. The melt's height is fixed by an assumed volume for each oxide, which the added thickness mostly repeats.", "note": "This is one small glass. Its step scatters from glass to glass by 0.6 to 1.2 V, depending on the layer, so only the mean of many is a prediction. A state's shares are as the DFT code divides it among the atoms, and another division would give other shares.", "zero_of_the_shifts": "The blank only adds HfO₂ to HfO₂, which should shift nothing, yet its vacuum step lies 0.26 ± 0.05 V from that of the stack with no layer, for an unknown cause. So the zero of these shifts is unsure by about that much, and those from the blank were mostly more negative than the measured ones. This layer's mean shift is negative from the blank and positive from the stack with no layer, so the calculation doesn't show which way it moves a threshold.", "threshold_shift_of_all_cells_V": {"mean": -0.217, "standard_error": 0.07, "cells": 128, "mean_from_the_stack_with_no_layer": 0.047}, "r2SCAN": {"vacuum_step_hafnia_less_silica_eV": -2.245, "slab_gap_eV": 2.88, "highest_filled_state_shares": {"O": 0.94, "Si": 0.04, "Hf": 0.01, "Y": 0.01, "Ti": 0.0}, "lowest_empty_state_shares": {"O": 0.2, "Si": 0.0, "Hf": 0.04, "Y": 0.0, "Ti": 0.76}, "threshold_shift_V": 0.349, "largest_force_left_eV_per_angstrom": 0.083, "dopants": {"Ti": {"effective_coordination_number": 4.78, "oxygen_bond_angstrom": 1.916, "share_of_its_oxygens_on_Si": 0.0, "share_of_its_oxygens_on_Hf": 1.0}, "Y": {"effective_coordination_number": 5.52, "oxygen_bond_angstrom": 2.292, "share_of_its_oxygens_on_Si": 0.65, "share_of_its_oxygens_on_Hf": 0.54}}, "Si_O_Si_bridges": 39, "oxygens_on_one_Si": 18, "O_O_bonds": 0}, "structure_from_the_learned_potentials": {"cell_angstrom": [10.5, 10.5, 29.0], "elements": "O O O O Si Si O Si Si Si Si O O Si O O O O Si O O O Si O O O Si Si O Si Si Si Si O O O O Si O O O Si O Si O O O O Si O O O O O O Si Si O Si O O O O O Si O O O O Si O O Hf O O O O O O O O O O O O O O Hf O Hf O Hf O O Hf O O O O O Hf Hf O Hf O O O O O Hf O Hf Hf Hf O Hf O Hf O Hf O O O O O O Hf Hf Hf O Hf O O O Hf Hf Hf O O O O Hf Hf O Y O O O O O O Y O Y O Y O Y Ti O Y O Ti O O", "tags": "111001101011111101001001001001000101011101111011100000110100111010100101112111121122211222112212121121212222222112221212121211122212112121121112111111111111111111111", "positions_angstrom": [[1.135, 4.442, 11.162], [0.157, 2.639, 19.749], [0.889, 4.814, 13.799], [1.158, 9.436, 7.234], [10.282, 9.322, 8.041], [10.07, 8.297, 13.577], [3.028, 0.571, 12.763], [3.871, 9.848, 6.549], [4.114, 3.942, 16.279], [7.702, 5.45, 6.5], [3.835, 0.211, 9.445], [4.935, 7.301, 11.019], [0.983, 6.823, 10.045], [6.735, 0.93, 15.135], [4.588, 9.002, 13.037], [9.212, 5.161, 12.013], [6.388, 6.367, 6.301], [0.472, 0.535, 11.91], [8.786, 3.986, 8.893], [4.925, 8.612, 6.379], [10.234, 4.659, 9.037], [4.45, 1.598, 8.87], [5.206, 7.167, 7.062], [8.936, 8.336, 17.734], [5.641, 7.363, 8.627], [8.546, 9.056, 5.461], [4.901, 6.095, 14.271], [4.771, 2.083, 7.357], [7.656, 3.997, 5.766], [1.062, 5.235, 9.734], [1.164, 9.407, 5.623], [3.706, 4.853, 7.957], [9.131, 0.048, 5.864], [4.756, 5.038, 9.238], [3.899, 6.18, 7.021], [8.197, 3.462, 10.286], [9.299, 10.493, 7.493], [7.763, 4.558, 11.467], [7.159, 9.972, 15.74], [6.871, 8.972, 12.022], [9.624, 7.906, 7.58], [0.612, 8.219, 10.763], [6.319, 6.19, 13.531], [4.14, 10.412, 13.734], [4.824, 9.924, 10.478], [0.422, 7.996, 5.215], [2.507, 0.682, 10.218], [6.893, 5.682, 10.659], [5.584, 6.304, 9.895], [3.931, 3.467, 7.125], [6.352, 2.299, 7.225], [4.395, 0.877, 6.314], [0.125, 0.099, 5.157], [2.744, 9.601, 5.364], [5.677, 0.526, 18.161], [1.95, 0.072, 11.614], [9.46, 7.758, 5.944], [1.945, 8.943, 11.354], [7.792, 2.586, 6.571], [8.871, 6.288, 5.724], [9.14, 9.651, 13.855], [9.131, 7.278, 14.496], [10.045, 7.983, 11.968], [8.246, 1.367, 5.582], [5.343, 8.79, 11.543], [8.867, 2.793, 7.782], [5.496, 0.763, 14.059], [2.251, 5.004, 8.656], [7.91, 5.144, 8.106], [0.113, 4.391, 12.433], [3.472, 9.816, 8.137], [10.458, 9.236, 9.64], [2.15, 0.845, 16.169], [10.473, 5.189, 18.404], [1.319, 9.504, 23.84], [8.109, 9.523, 20.08], [3.023, 6.06, 20.177], [5.091, 4.568, 15.064], [8.195, 0.682, 18.056], [6.562, 6.006, 23.843], [3.025, 9.522, 20.148], [7.122, 3.653, 12.603], [1.634, 7.754, 22.023], [9.377, 9.509, 23.79], [9.373, 6.013, 23.798], [1.352, 9.467, 16.65], [3.418, 10.111, 15.155], [5.414, 0.756, 23.412], [4.164, 4.263, 21.83], [8.006, 6.009, 22.321], [3.19, 7.805, 18.095], [4.428, 7.735, 19.699], [4.164, 0.756, 21.825], [6.89, 4.258, 22.027], [5.626, 6.23, 17.17], [6.889, 0.757, 22.027], [2.954, 2.342, 20.206], [4.12, 6.016, 23.788], [1.175, 2.81, 16.906], [3.52, 5.441, 16.73], [5.418, 4.258, 23.415], [4.33, 0.743, 19.716], [6.888, 7.758, 22.03], [4.217, 4.221, 19.704], [1.637, 0.756, 22.023], [9.416, 0.758, 21.837], [9.376, 2.507, 23.792], [6.563, 9.508, 23.843], [1.634, 4.26, 22.017], [2.752, 9.505, 22.307], [4.121, 9.509, 23.78], [9.218, 4.253, 19.628], [1.593, 9.39, 18.676], [0.171, 0.756, 23.418], [9.415, 4.26, 21.838], [5.414, 7.757, 23.416], [10.14, 2.9, 12.998], [0.172, 4.256, 23.419], [8.015, 1.592, 14.378], [0.169, 7.755, 23.421], [2.525, 4.088, 18.619], [1.318, 6.002, 23.841], [5.542, 9.493, 20.026], [1.319, 2.51, 23.834], [1.04, 8.48, 14.103], [5.344, 5.898, 19.251], [6.803, 2.394, 18.22], [2.754, 6.007, 22.31], [8.004, 9.508, 22.319], [4.121, 2.508, 23.779], [1.876, 6.009, 18.155], [6.563, 2.507, 23.839], [7.969, 3.972, 18.14], [9.308, 4.129, 15.582], [8.006, 2.507, 22.318], [9.444, 7.892, 19.676], [2.753, 2.509, 22.305], [8.145, 2.39, 20.156], [8.48, 6.105, 20.159], [9.416, 7.754, 21.837], [0.815, 7.533, 19.058], [0.395, 3.265, 14.992], [9.514, 0.812, 19.676], [4.163, 7.756, 21.827], [9.432, 6.189, 16.505], [2.859, 0.834, 18.166], [5.082, 7.291, 15.483], [6.482, 2.182, 16.161], [5.451, 2.536, 19.775], [3.382, 2.621, 15.775], [1.103, 6.519, 16.4], [2.586, 7.72, 15.294], [5.139, 3.842, 17.603], [7.291, 3.953, 14.703], [6.025, 8.02, 18.083], [9.514, 10.179, 16.251], [0.126, 9.622, 20.078], [7.078, 8.209, 14.082], [6.813, 9.617, 18.59], [0.457, 1.16, 15.126], [9.08, 1.0, 12.563], [3.43, 6.312, 13.79], [1.602, 2.423, 18.653], [7.261, 5.83, 16.275], [0.38, 0.666, 18.132]]}, "structure_after_r2SCAN": {"cell_angstrom": [10.5, 10.5, 29.0], "elements": "O O O O Si Si O Si Si Si Si O O Si O O O O Si O O O Si O O O Si Si O Si Si Si Si O O O O Si O O O Si O Si O O O O Si O O O O O O Si Si O Si O O O O O Si O O O O Si O O Hf O O O O O O O O O O O O O O Hf O Hf O Hf O O Hf O O O O O Hf Hf O Hf O O O O O Hf O Hf Hf Hf O Hf O Hf O Hf O O O O O O Hf Hf Hf O Hf O O O Hf Hf Hf O O O O Hf Hf O Y O O O O O O Y O Y O Y O Y Ti O Y O Ti O O", "tags": "111001101011111101001001001001000101011101111011100000110100111010100101112111121122211222112212121121212222222112221212121211122212112121121112111111111111111111111", "positions_angstrom": [[1.168, 4.628, 11.197], [-0.746, 2.766, 19.591], [0.589, 5.171, 13.793], [1.158, 9.436, 7.234], [10.282, 9.322, 8.041], [9.647, 8.392, 13.461], [2.671, 0.679, 12.645], [3.871, 9.848, 6.549], [3.348, 4.163, 16.125], [7.702, 5.45, 6.5], [3.717, 0.262, 9.416], [4.652, 7.297, 10.939], [0.863, 6.886, 9.988], [6.176, 1.029, 15.056], [4.237, 9.046, 12.99], [9.15, 5.33, 11.829], [6.388, 6.367, 6.301], [0.175, 0.638, 11.714], [8.786, 3.986, 8.893], [4.925, 8.612, 6.379], [10.248, 4.608, 9.066], [4.45, 1.598, 8.87], [5.206, 7.167, 7.062], [8.228, 8.504, 17.533], [5.641, 7.363, 8.627], [8.546, 9.056, 5.461], [4.384, 6.175, 14.144], [4.771, 2.083, 7.357], [7.656, 3.997, 5.766], [1.052, 5.297, 9.706], [1.164, 9.407, 5.623], [3.706, 4.853, 7.957], [9.131, 0.048, 5.864], [4.74, 5.026, 9.234], [3.899, 6.18, 7.021], [8.102, 3.529, 10.267], [9.299, 10.493, 7.493], [7.708, 4.647, 11.425], [6.479, 10.041, 15.669], [6.542, 8.864, 12.042], [9.624, 7.906, 7.58], [0.426, 8.249, 10.744], [5.845, 6.178, 13.5], [3.736, 10.471, 13.608], [4.614, 9.978, 10.518], [0.422, 7.996, 5.215], [2.318, 0.718, 10.076], [6.763, 5.763, 10.714], [5.477, 6.335, 9.895], [3.931, 3.467, 7.125], [6.352, 2.299, 7.225], [4.395, 0.877, 6.314], [0.125, 0.099, 5.157], [2.744, 9.601, 5.364], [4.807, 0.666, 17.964], [1.658, 0.158, 11.452], [9.46, 7.758, 5.944], [1.722, 9.016, 11.365], [7.792, 2.586, 6.571], [8.871, 6.288, 5.724], [8.76, 9.754, 13.822], [8.658, 7.349, 14.294], [9.758, 8.066, 11.862], [8.246, 1.367, 5.582], [5.035, 8.773, 11.516], [8.867, 2.793, 7.782], [5.05, 0.9, 13.878], [2.251, 5.004, 8.656], [7.91, 5.144, 8.106], [0.039, 4.653, 12.361], [3.472, 9.816, 8.137], [10.368, 9.292, 9.626], [1.557, 0.874, 15.893], [9.666, 5.347, 18.287], [0.4, 9.637, 23.655], [7.219, 9.635, 19.893], [2.171, 6.191, 19.99], [4.469, 4.681, 15.001], [7.341, 0.831, 17.921], [5.643, 6.138, 23.658], [2.125, 9.692, 19.977], [7.16, 3.755, 12.636], [0.715, 7.886, 21.838], [8.458, 9.642, 23.605], [8.454, 6.146, 23.612], [0.614, 9.703, 16.453], [2.97, 10.225, 15.036], [4.495, 0.889, 23.226], [3.245, 4.396, 21.645], [7.087, 6.142, 22.136], [2.36, 7.998, 17.951], [3.601, 7.857, 19.52], [3.245, 0.889, 21.64], [5.97, 4.391, 21.842], [5.01, 6.309, 17.062], [5.969, 0.89, 21.842], [2.064, 2.466, 20.035], [3.201, 6.149, 23.603], [0.236, 2.899, 16.847], [2.857, 5.674, 16.605], [4.499, 4.39, 23.23], [3.448, 0.875, 19.529], [5.969, 7.89, 21.844], [3.363, 4.316, 19.527], [0.718, 0.889, 21.838], [8.497, 0.89, 21.652], [8.457, 2.64, 23.607], [5.644, 9.64, 23.658], [0.715, 4.393, 21.832], [1.833, 9.638, 22.122], [3.202, 9.641, 23.595], [8.35, 4.393, 19.429], [0.729, 9.511, 18.513], [-0.748, 0.888, 23.233], [8.496, 4.393, 21.653], [4.494, 7.89, 23.23], [10.121, 3.143, 12.9], [-0.747, 4.389, 23.234], [7.633, 1.576, 14.566], [-0.75, 7.887, 23.236], [1.72, 4.194, 18.392], [0.399, 6.135, 23.656], [4.655, 9.639, 19.824], [0.4, 2.642, 23.649], [0.616, 8.568, 14.0], [4.507, 5.999, 19.113], [5.966, 2.504, 18.092], [1.835, 6.14, 22.125], [7.085, 9.64, 22.134], [3.202, 2.641, 23.594], [1.088, 6.137, 18.071], [5.643, 2.64, 23.654], [7.116, 4.094, 17.926], [8.844, 4.366, 15.346], [7.087, 2.64, 22.132], [8.587, 8.021, 19.48], [1.834, 2.642, 22.12], [7.239, 2.537, 19.974], [7.588, 6.235, 19.967], [8.497, 7.887, 21.652], [-0.02, 7.664, 18.9], [0.065, 3.572, 14.905], [8.639, 0.936, 19.538], [3.244, 7.889, 21.642], [8.828, 6.39, 16.315], [2.054, 1.0, 17.929], [4.523, 7.361, 15.371], [5.77, 2.297, 16.002], [4.577, 2.642, 19.635], [2.372, 3.025, 15.537], [0.469, 6.613, 16.27], [2.064, 7.699, 15.189], [4.306, 3.895, 17.457], [6.774, 4.116, 14.691], [5.246, 8.115, 17.959], [8.802, 10.47, 16.108], [-0.759, 9.721, 19.94], [6.606, 8.239, 14.063], [5.959, 9.773, 18.39], [-0.059, 1.391, 14.825], [9.028, 1.263, 12.783], [2.952, 6.443, 13.595], [0.717, 2.497, 18.487], [6.674, 6.003, 16.161], [-0.474, 0.759, 18.06]]}, "run_times": ["melt and quench of 2 cells with the learned potential PET-MAD, 64 runs (165 atoms): 2,120 to 9,281 s each on 4 vCPUs (AMD EPYC, Intel Xeon).", "r²SCAN relaxation, 128 runs (165 atoms): 113 to 1,138 s each on 16 vCPUs (AMD EPYC, Intel Xeon).", "HSE06 single point, 4 runs (165 atoms): 720 to 931 s each on 16 vCPUs (Intel Xeon)."]}